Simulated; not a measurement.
{"material": "amorphous SiO₂/largely crystalline HfO₂ with an oxide layer of 75% Al and 25% Hg", "family": "dipole layers between amorphous silica and largely crystalline hafnia", "design": {"dopant": "Al", "codopant": "Hg", "share": 25}, "added_cations_1e14_per_cm2": {"Al": 5.44, "Hg": 1.81}, "method": "Learned potentials made this structure. NEP89 quenched the two films, and PET-MAD relaxed them, and then, with every mass set to 25 u, melted the middle of the stack at 5000 K, held it at 3200 K for 4.5 ps, cooled it to 1400 K in 9 ps and then to 100 K, and relaxed it. r²SCAN at 500 eV (PAW, Γ point, dipole correction) then relaxed it for up to 12 steps, towards 0.12 eV/Å. Atoms tagged 0 stayed where the potentials put them, and those tagged 2 moved as one body. The undoped stacks' and crystalline oxides' values were calculated beforehand in the DFT code, with the same PAW files. A threshold shift is the vacuum step of a blank, which is the same stack with a layer of HfO₂, less this stack's.", "check_against_measurements": "This method missed its check: for six elements, differences between mean shifts were 0.32 V off, where 0.25 was allowed and predicting no change gives 0.44. That supports a large change's direction, and not its size. The other quantities are unchecked. Measured with Al alone, in other stacks: +40 mV for each 10¹⁴/cm² (Suarez-Segovia et al., IEEE Electron Device Letters), and +0.12 V for 0.56 nm of its oxide (Zheng et al., IEEE Transactions on Electron Devices, 2022). No measured shift was compared for Hg.", "limits": "There is no silicon channel, gate metal or fixed charge, and the layer was put at the interface by hand. The potentials have no explicit long-range electrostatics. PET-MAD's energies favour large dipoles more than r²SCAN's do, so it probably exaggerates differences between layers. The slab's free faces can set its gap. The melt's height is fixed by an assumed volume for each oxide, which the added thickness mostly repeats.", "note": "This is one small glass. Its step scatters from glass to glass by 0.6 to 1.2 V, depending on the layer, so only the mean of many is a prediction. A state's shares are as the DFT code divides it among the atoms, and another division would give other shares.", "zero_of_the_shifts": "The blank only adds HfO₂ to HfO₂, which should shift nothing, yet its vacuum step lies 0.26 ± 0.05 V from that of the stack with no layer, for an unknown cause. So the zero of these shifts is unsure by about that much, and those from the blank were mostly more negative than the measured ones.", "threshold_shift_of_all_cells_V": {"mean": -0.363, "standard_error": 0.088, "cells": 101, "mean_from_the_stack_with_no_layer": -0.082}, "r2SCAN": {"vacuum_step_hafnia_less_silica_eV": -0.963, "slab_gap_eV": 3.652, "highest_filled_state_shares": {"O": 0.84, "Si": 0.0, "Hf": 0.02, "Hg": 0.11, "Al": 0.02}, "lowest_empty_state_shares": {"O": 0.55, "Si": 0.03, "Hf": 0.04, "Hg": 0.37, "Al": 0.02}, "threshold_shift_V": -0.587, "largest_force_left_eV_per_angstrom": 0.114, "dopants": {"Al": {"effective_coordination_number": 4.21, "oxygen_bond_angstrom": 1.796, "share_of_its_oxygens_on_Si": 0.15, "share_of_its_oxygens_on_Hf": 0.85}, "Hg": {"effective_coordination_number": 2.2, "oxygen_bond_angstrom": 2.016, "share_of_its_oxygens_on_Si": 0.4, "share_of_its_oxygens_on_Hf": 0.8}}, "Si_O_Si_bridges": 44, "oxygens_on_one_Si": 7, "O_O_bonds": 0}, "structure_from_the_learned_potentials": {"cell_angstrom": [10.5, 10.5, 29.0], "elements": "O O Si O O O O O O O Si O O O Si Si O O Si Si O O Si Si O O Si O Si Si O Si Si Si Si Si O Si Si O Si O Si O O O O O Si O O O O O O Si O O O O O O O Si O O Si O O O O O Hf O O Hf O O O O O Hf Hf Hf O Hf O O O O Hf O O O Hf O O Hf Hf O O O O O O O Hf O O O Hf Hf Hf O O O O O O O O Hf O O O Hf Hf Hf O Hf O Hf O O Hf O O O O Hf Hf Hf O O O Hg O O O Al O O Al Al Al O Hg Al O O Al O O", "tags": "0101110100101101000010010111110001110000000001010000111101111101111110002112122122111122222122111122112112122111211221212211211212222112112212211111111111111111111", "positions_angstrom": [[8.918, 8.432, 8.489], [1.71, 8.283, 11.912], [9.775, 1.052, 7.255], [7.84, 10.11, 10.189], [9.701, 8.661, 11.153], [5.606, 0.428, 11.153], [4.837, 8.443, 8.086], [10.459, 6.425, 12.112], [6.283, 1.078, 8.702], [0.777, 1.049, 6.668], [5.564, 7.816, 13.658], [5.702, 6.305, 5.658], [1.184, 10.442, 10.782], [5.009, 6.682, 10.098], [7.134, 6.383, 6.53], [2.45, 9.577, 11.292], [3.78, 4.45, 5.403], [2.109, 9.531, 5.543], [1.842, 8.138, 6.384], [5.511, 2.351, 8.057], [6.196, 7.0, 14.873], [2.535, 3.349, 7.357], [4.111, 5.93, 6.054], [7.958, 3.82, 10.498], [6.579, 3.515, 7.834], [10.371, 8.409, 13.847], [0.589, 1.188, 9.974], [3.825, 4.777, 12.597], [0.14, 8.019, 12.317], [8.512, 8.648, 10.058], [4.159, 5.885, 7.678], [8.142, 3.76, 7.556], [2.794, 3.078, 8.926], [0.913, 2.405, 12.46], [2.739, 3.994, 11.782], [10.029, 4.977, 12.567], [8.94, 2.442, 6.955], [2.239, 0.499, 6.241], [9.228, 8.556, 6.898], [8.087, 7.658, 6.129], [5.133, 6.892, 8.521], [8.111, 5.044, 6.531], [3.501, 2.99, 6.092], [4.367, 2.756, 9.126], [4.866, 2.257, 6.582], [0.017, 2.128, 11.146], [2.849, 6.98, 5.735], [6.728, 4.847, 10.755], [3.508, 9.333, 8.416], [3.264, 0.193, 7.522], [6.653, 6.576, 8.073], [2.259, 8.384, 7.953], [7.518, 7.449, 10.521], [1.028, 4.135, 12.478], [2.518, 2.387, 12.133], [4.963, 0.151, 12.606], [0.204, 7.961, 6.441], [2.558, 4.178, 10.161], [7.486, 2.279, 10.675], [6.002, 6.682, 12.499], [5.763, 9.357, 13.27], [5.228, 1.312, 16.185], [8.663, 4.085, 9.067], [6.831, 0.854, 10.217], [3.427, 9.452, 10.006], [9.077, 4.252, 11.537], [6.365, 6.408, 10.955], [1.839, 1.852, 9.243], [8.675, 2.182, 15.929], [9.102, 10.183, 6.646], [2.8, 1.732, 5.31], [9.939, 0.973, 8.875], [10.301, 8.017, 23.263], [5.057, 10.11, 19.9], [1.551, 2.851, 19.568], [6.801, 2.77, 23.266], [1.65, 5.307, 20.008], [1.554, 4.063, 23.638], [3.301, 1.294, 21.876], [6.313, 7.652, 18.343], [10.299, 9.269, 21.68], [3.301, 2.768, 23.264], [5.106, 1.241, 18.073], [10.244, 9.251, 19.627], [3.611, 7.712, 18.255], [8.238, 6.508, 17.812], [8.551, 1.624, 23.69], [3.301, 6.545, 21.878], [6.802, 6.544, 21.878], [8.549, 9.313, 23.638], [8.551, 5.432, 22.165], [8.546, 10.492, 20.049], [10.302, 6.547, 21.874], [1.55, 1.622, 23.688], [1.547, 1.402, 18.178], [6.345, 5.259, 17.926], [1.574, 0.029, 20.064], [10.333, 4.191, 19.525], [3.301, 8.018, 23.265], [5.05, 1.622, 23.689], [10.276, 5.893, 18.364], [8.694, 7.993, 19.343], [10.3, 1.296, 21.877], [3.4, 2.777, 17.727], [4.323, 5.807, 16.146], [5.052, 6.872, 23.69], [4.998, 5.285, 14.353], [6.8, 9.268, 21.681], [10.3, 4.019, 21.683], [6.906, 0.049, 18.024], [6.943, 9.17, 19.494], [8.656, 1.096, 17.681], [6.802, 8.017, 23.265], [3.24, 0.194, 18.077], [1.382, 8.071, 19.459], [5.047, 4.063, 23.638], [8.547, 4.064, 23.64], [3.509, 5.267, 18.243], [6.801, 1.295, 21.878], [5.078, 2.592, 19.672], [8.553, 6.872, 23.69], [5.051, 0.182, 22.165], [10.4, 0.047, 18.142], [3.776, 3.619, 15.042], [3.301, 4.018, 21.68], [3.381, 3.828, 19.617], [6.612, 4.02, 19.482], [1.55, 0.182, 22.162], [5.052, 5.154, 20.147], [5.051, 5.432, 22.165], [5.05, 9.312, 23.638], [8.549, 0.183, 22.165], [6.8, 4.017, 21.682], [3.97, 7.365, 13.736], [3.164, 9.259, 19.499], [1.549, 9.313, 23.636], [9.611, 2.554, 18.681], [8.425, 4.948, 19.96], [3.301, 9.267, 21.681], [10.301, 2.768, 23.266], [1.746, 6.513, 18.204], [1.55, 5.433, 22.165], [1.55, 6.872, 23.69], [0.921, 1.921, 16.428], [5.1, 1.476, 13.442], [0.091, 4.863, 15.552], [6.986, 2.661, 17.862], [1.688, 4.991, 16.719], [1.067, 7.924, 16.445], [4.959, 6.471, 17.842], [9.364, 4.744, 13.982], [6.302, 3.742, 14.978], [5.042, 2.383, 14.88], [10.19, 1.406, 15.296], [3.307, 4.268, 16.631], [3.403, 10.19, 12.44], [2.564, 7.807, 15.103], [10.026, 8.633, 15.595], [8.525, 4.86, 16.697], [8.84, 7.699, 16.451], [7.526, 3.526, 16.287], [9.602, 10.335, 15.768], [0.288, 1.752, 13.72]]}, "structure_after_r2SCAN": {"cell_angstrom": [10.5, 10.5, 29.0], "elements": "O O Si O O O O O O O Si O O O Si Si O O Si Si O O Si Si O O Si O Si Si O Si Si Si Si Si O Si Si O Si O Si O O O O O Si O O O O O O Si O O O O O O O Si O O Si O O O O O Hf O O Hf O O O O O Hf Hf Hf O Hf O O O O Hf O O O Hf O O Hf Hf O O O O O O O Hf O O O Hf Hf Hf O O O O O O O O Hf O O O Hf Hf Hf O Hf O Hf O O Hf O O O O Hf Hf Hf O O O Hg O O O Al O O Al Al Al O Hg Al O O Al O O", "tags": "0101110100101101000010010111110001110000000001010000111101111101111110002112122122111122222122111122112112122111211221212211211212222112112212211111111111111111111", "positions_angstrom": [[8.918, 8.432, 8.489], [1.71, 8.319, 11.92], [9.775, 1.052, 7.255], [7.828, 10.125, 10.182], [9.706, 8.698, 11.134], [5.605, 0.468, 11.169], [4.837, 8.443, 8.086], [10.461, 6.47, 12.082], [6.283, 1.078, 8.702], [0.777, 1.049, 6.668], [5.543, 7.856, 13.676], [5.702, 6.305, 5.658], [1.192, 10.47, 10.789], [5.01, 6.699, 10.099], [7.134, 6.383, 6.53], [2.457, 9.606, 11.299], [3.78, 4.45, 5.403], [2.109, 9.531, 5.543], [1.842, 8.138, 6.384], [5.511, 2.351, 8.057], [6.156, 7.034, 14.898], [2.535, 3.349, 7.357], [4.111, 5.93, 6.054], [7.954, 3.846, 10.505], [6.579, 3.515, 7.834], [10.335, 8.463, 13.827], [0.589, 1.205, 9.976], [3.79, 4.82, 12.585], [0.136, 8.061, 12.308], [8.509, 8.668, 10.057], [4.159, 5.885, 7.678], [8.142, 3.76, 7.556], [2.794, 3.078, 8.926], [0.883, 2.453, 12.461], [2.702, 4.028, 11.778], [10.012, 5.039, 12.56], [8.94, 2.442, 6.955], [2.239, 0.499, 6.241], [9.228, 8.556, 6.898], [8.087, 7.658, 6.129], [5.133, 6.892, 8.521], [8.111, 5.044, 6.531], [3.501, 2.99, 6.092], [4.367, 2.756, 9.126], [4.866, 2.257, 6.582], [0.012, 2.155, 11.134], [2.849, 6.98, 5.735], [6.73, 4.881, 10.76], [3.508, 9.333, 8.416], [3.264, 0.193, 7.522], [6.653, 6.576, 8.073], [2.259, 8.384, 7.953], [7.511, 7.477, 10.528], [1.003, 4.184, 12.466], [2.488, 2.425, 12.143], [4.964, 0.198, 12.627], [0.204, 7.961, 6.441], [2.542, 4.184, 10.15], [7.478, 2.304, 10.674], [5.994, 6.728, 12.512], [5.755, 9.4, 13.292], [5.122, 1.355, 16.196], [8.663, 4.085, 9.067], [6.827, 0.875, 10.225], [3.42, 9.453, 10.004], [9.076, 4.275, 11.542], [6.358, 6.44, 10.971], [1.842, 1.85, 9.233], [8.586, 2.25, 15.918], [9.102, 10.183, 6.646], [2.8, 1.732, 5.31], [9.939, 0.973, 8.875], [10.215, 8.086, 23.265], [4.976, 10.188, 19.894], [1.457, 2.943, 19.548], [6.715, 2.839, 23.268], [1.576, 5.389, 20.001], [1.468, 4.132, 23.639], [3.215, 1.363, 21.878], [6.237, 7.736, 18.33], [10.213, 9.338, 21.682], [3.215, 2.837, 23.266], [5.031, 1.31, 18.09], [10.16, 9.337, 19.63], [3.545, 7.788, 18.284], [8.168, 6.593, 17.782], [8.465, 1.693, 23.692], [3.215, 6.614, 21.88], [6.716, 6.613, 21.879], [8.463, 9.382, 23.64], [8.465, 5.501, 22.167], [8.46, 10.568, 20.054], [10.216, 6.616, 21.876], [1.464, 1.691, 23.69], [1.464, 1.479, 18.181], [6.266, 5.337, 17.915], [1.488, 0.116, 20.064], [10.241, 4.276, 19.523], [3.215, 8.087, 23.267], [4.965, 1.691, 23.691], [10.202, 5.979, 18.366], [8.62, 8.09, 19.303], [10.214, 1.365, 21.879], [3.321, 2.861, 17.736], [4.25, 5.879, 16.141], [4.966, 6.941, 23.692], [4.941, 5.333, 14.367], [6.714, 9.337, 21.683], [10.214, 4.088, 21.685], [6.836, 0.131, 18.033], [6.864, 9.244, 19.493], [8.581, 1.175, 17.679], [6.716, 8.086, 23.266], [3.154, 0.269, 18.084], [1.291, 8.17, 19.425], [4.961, 4.132, 23.64], [8.462, 4.133, 23.642], [3.437, 5.349, 18.243], [6.715, 1.364, 21.88], [4.998, 2.677, 19.677], [8.467, 6.941, 23.692], [4.965, 0.251, 22.167], [10.32, 0.132, 18.147], [3.712, 3.674, 15.052], [3.215, 4.087, 21.682], [3.298, 3.912, 19.62], [6.531, 4.111, 19.476], [1.464, 0.252, 22.164], [4.974, 5.245, 20.139], [4.965, 5.502, 22.167], [4.964, 9.381, 23.64], [8.464, 0.252, 22.167], [6.715, 4.086, 21.684], [3.948, 7.417, 13.73], [3.075, 9.342, 19.502], [1.463, 9.382, 23.638], [9.5, 2.653, 18.677], [8.337, 5.038, 19.961], [3.215, 9.336, 21.682], [10.215, 2.837, 23.268], [1.674, 6.589, 18.209], [1.464, 5.502, 22.167], [1.464, 6.941, 23.692], [0.813, 2.006, 16.44], [5.086, 1.533, 13.452], [0.038, 4.961, 15.541], [6.894, 2.744, 17.852], [1.622, 5.071, 16.722], [1.028, 8.018, 16.414], [4.884, 6.551, 17.847], [9.315, 4.859, 13.968], [6.235, 3.796, 14.993], [4.977, 2.433, 14.897], [10.106, 1.483, 15.292], [3.24, 4.342, 16.638], [3.406, 10.233, 12.439], [2.534, 7.869, 15.096], [9.982, 8.71, 15.572], [8.474, 4.925, 16.695], [8.808, 7.767, 16.421], [7.464, 3.601, 16.299], [9.542, 10.405, 15.746], [0.231, 1.829, 13.723]]}, "run_times": ["melt and quench of 2 cells with the learned potential PET-MAD, 64 runs (163 atoms): 2,232 to 5,127 s each on 4 vCPUs (AMD EPYC, Intel Xeon).", "r²SCAN relaxation, 123 runs (163 atoms): 96 to 1,731 s each on 16 vCPUs (AMD EPYC, Intel Xeon).", "HSE06 single point, 3 runs (163 atoms): 412 to 767 s each on 16 vCPUs (AMD EPYC, Intel Xeon)."]}